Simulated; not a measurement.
{"material": "CoAl(110) on TiSi₂(010) (C49 structure)", "family": "metal films on silicides and a germanide", "design": {"metal": "CoAl(110)", "substrate": "C49-TiSi2(010)"}, "interface": "CoAl(110) on TiSi₂(010) (C49 structure)", "metal_structure": "caesium chloride", "model": "A clean film on a clean face, at 0 K. It is strained to a common cell with at least six of its atoms to a layer, and never to a smaller one or a multiple of that, even where the two lattices match, so it usually meets the face at many different sites. The work of adhesion is the work to part them, or twice the metal's surface energy if that is less. The contact angle follows from it by the Young–Dupré equation.", "method": "r²SCAN+rVV10 with PAW at 450 eV, in the DFT code. The learned potential PET-MAD searched for the face's reconstruction and the film's placing, and DFT relaxed the lowest that it found, with the ceramic's lower half held and the film's outer layers rigid. There is no dipole correction. Each material's crystal and surface energy, and an insulator's band edges, were calculated once beforehand, and aren't among this design's timed runs.", "check_against_measurements": {"summary": "No measurement of wetting was found for these crystals, so the values are unchecked. On insulating oxides and halides, the same method's changes were 0.73 J/m² off, against 0.84 for predicting none.", "properties": {}}, "known_limit": "The work to part is the strained film's, while the metal's surface energy is the unstrained one. The contact angle, the cap on the work of adhesion and any interface energy therefore mix the two, and may be biased where the strain changes the film's area by over 5%, as it does in this cell. The size of that bias wasn't calculated.", "warnings": ["The film is perfectly ordered, and none of its elements is let gather at a face. Its contact angle is only formal."], "work_of_adhesion_J_per_m2": 3.18, "work_to_part_J_per_m2": 3.18, "work_to_part_before_sides_relax_J_per_m2": 3.88, "work_to_part_by_PET_MAD_J_per_m2": 2.96, "given_back_as_sides_relax_J_per_m2": {"film": 0.49, "ceramic": 0.21}, "contact_angle_degrees": 79, "metal_surface_energy_J_per_m2": 2.67, "ceramic_surface_energy_mean_of_both_faces_J_per_m2": 2.02, "first_layer_above_highest_ceramic_atom_angstrom": 1.89, "first_layer_to_nearest_ceramic_atom": {"Al–Si": {"least_angstrom": 2.38, "mean_angstrom": 2.54, "film_atoms": 6, "film_atoms_near_the_least": 5, "near_means_within_angstrom": 0.35}, "Al–Ti": {"least_angstrom": 2.77, "mean_angstrom": 3.0, "film_atoms": 6, "film_atoms_near_the_least": 5, "near_means_within_angstrom": 0.35}, "Co–Si": {"least_angstrom": 2.18, "mean_angstrom": 2.37, "film_atoms": 6, "film_atoms_near_the_least": 4, "near_means_within_angstrom": 0.35}, "Co–Ti": {"least_angstrom": 2.63, "mean_angstrom": 2.92, "film_atoms": 6, "film_atoms_near_the_least": 4, "near_means_within_angstrom": 0.35}}, "in_the_top_angstrom_of_a_cell_of_the_bare_face": "1 Si and 1 Ti", "area_angstrom2": 62.7, "film_principal_strains": [-0.0093, -0.0602], "angle_as_laid_between_film_shortest_in_plane_bond_and_face_shortest_repeat_degrees": 7.2, "k_mesh": [3, 3, 1], "crystals": ["TiSi₂ is indexed in Cmcm, with a = 3.521 Å, b = 13.469 Å, c = 3.562 Å, as DFT relaxed it. It started from the Materials Project's entry mp-1077503, which PET-MAD relaxed first.", "CoAl is indexed in Pm-3m, with a = 2.818 Å, as DFT relaxed it. It started from the Materials Project's entry mp-284, which PET-MAD relaxed first."], "structure_relaxed_by_PET_MAD": {"cell_angstrom": [[-7.043, 3.562, 0.0], [-3.521, -7.125, 0.0], [0.0, 0.0, 30.891]], "elements": ["Si", "Si", "Si", "Si", "Si", "Ti", "Ti", "Ti", "Ti", "Ti", "Si", "Si", "Si", "Si", "Si", "Si", "Si", "Si", "Si", "Si", "Ti", "Ti", "Ti", "Ti", "Ti", "Si", "Si", "Si", "Si", "Si", "Si", "Si", "Si", "Si", "Si", "Ti", "Ti", "Ti", "Ti", "Ti", "Si", "Si", "Si", "Si", "Si", "Si", "Si", "Si", "Si", "Si", "Ti", "Ti", "Ti", "Ti", "Ti", "Si", "Si", "Si", "Si", "Si", "Al", "Al", "Al", "Al", "Al", "Al", "Co", "Co", "Co", "Co", "Co", "Co", "Al", "Al", "Al", "Al", "Al", "Al", "Co", "Co", "Co", "Co", "Co", "Co", "Al", "Al", "Al", "Al", "Al", "Al", "Co", "Co", "Co", "Co", "Co", "Co", "Al", "Al", "Al", "Al", "Al", "Al", "Co", "Co", "Co", "Co", "Co", "Co"], "positions_angstrom": [[-7.048, -2.677, 5.5], [-7.048, 0.886, 5.5], [-3.527, -2.677, 5.5], [-3.527, 0.886, 5.5], [-3.527, -6.239, 5.5], [-5.286, -0.895, 5.985], [-5.286, 2.667, 5.985], [-1.765, -0.895, 5.985], [-5.286, -4.457, 5.985], [-8.808, -0.895, 5.985], [-5.285, -2.674, 7.952], [-5.285, 0.888, 7.952], [-1.764, -2.674, 7.952], [-1.764, 0.888, 7.952], [-8.806, -2.674, 7.952], [-7.046, -0.893, 7.958], [-7.046, 2.67, 7.958], [-3.524, -0.893, 7.958], [-7.046, -4.455, 7.958], [-3.524, -4.455, 7.958], [-7.044, -2.673, 9.954], [-7.044, 0.89, 9.954], [-3.522, -2.673, 9.954], [-3.522, 0.89, 9.954], [-3.522, -6.235, 9.954], [-5.282, -0.891, 10.545], [-5.282, 2.672, 10.545], [-1.761, -0.891, 10.545], [-5.282, -4.453, 10.545], [-8.804, -0.891, 10.545], [-5.278, -2.676, 12.136], [-5.288, 0.89, 12.139], [-1.764, -2.67, 12.129], [-1.76, 0.891, 12.132], [-8.8, -2.672, 12.133], [-7.048, -0.894, 12.74], [-7.051, 2.685, 12.728], [-3.53, -0.895, 12.755], [-7.031, -4.461, 12.728], [-3.509, -4.451, 12.763], [-7.025, -2.689, 14.71], [-7.063, 0.916, 14.695], [-3.528, -2.67, 14.765], [-3.535, 0.892, 14.723], [-3.494, -6.234, 14.735], [-5.3, -0.902, 14.759], [-5.274, 2.683, 14.695], [-1.77, -0.866, 14.735], [-5.271, -4.487, 14.756], [-8.796, -0.872, 14.782], [-5.34, -2.812, 16.739], [-5.357, 0.941, 16.617], [-1.738, -2.502, 16.764], [-1.738, 0.821, 16.73], [-8.706, -2.704, 16.684], [-7.026, -0.844, 17.29], [-6.964, 2.765, 17.351], [-3.782, -0.842, 17.241], [-7.062, -4.635, 17.41], [-3.309, -4.446, 17.311], [-1.824, 1.151, 19.461], [-5.331, 2.877, 19.305], [-2.933, -1.314, 19.441], [-6.542, 0.606, 19.309], [-4.229, -3.569, 19.403], [-7.715, -1.906, 19.419], [-4.068, 0.811, 19.066], [-0.684, -0.937, 19.405], [-5.355, -1.444, 19.078], [-1.837, -3.452, 19.198], [-6.521, -3.884, 19.409], [-3.047, -5.758, 19.182], [-3.608, 2.0, 21.352], [-0.077, 0.243, 21.376], [-4.772, -0.346, 21.283], [-1.253, -2.173, 21.359], [-5.941, -2.697, 21.369], [-2.43, -4.536, 21.321], [-2.428, -0.073, 21.416], [-5.953, 1.724, 21.375], [-3.597, -2.441, 21.417], [-7.116, -0.648, 21.373], [-4.777, -4.792, 21.415], [-8.296, -3.053, 21.395], [-1.842, 1.126, 23.398], [-5.364, 2.907, 23.398], [-3.016, -1.249, 23.398], [-6.538, 0.532, 23.398], [-4.19, -3.624, 23.398], [-7.712, -1.843, 23.398], [-4.19, 0.829, 23.398], [-0.669, -0.953, 23.398], [-5.364, -1.546, 23.398], [-1.842, -3.328, 23.398], [-6.538, -3.921, 23.398], [-3.016, -5.702, 23.398], [-3.603, 2.016, 25.391], [-0.082, 0.235, 25.391], [-4.777, -0.359, 25.391], [-1.256, -2.14, 25.391], [-5.951, -2.734, 25.391], [-2.429, -4.515, 25.391], [-2.429, -0.062, 25.391], [-5.951, 1.719, 25.391], [-3.603, -2.437, 25.391], [-7.125, -0.656, 25.391], [-4.777, -4.812, 25.391], [-8.298, -3.031, 25.391]]}, "structure_relaxed_by_DFT": {"cell_angstrom": [[-7.043, 3.562, 0.0], [-3.521, -7.125, 0.0], [0.0, 0.0, 30.891]], "elements": ["Si", "Si", "Si", "Si", "Si", "Ti", "Ti", "Ti", "Ti", "Ti", "Si", "Si", "Si", "Si", "Si", "Si", "Si", "Si", "Si", "Si", "Ti", "Ti", "Ti", "Ti", "Ti", "Si", "Si", "Si", "Si", "Si", "Si", "Si", "Si", "Si", "Si", "Ti", "Ti", "Ti", "Ti", "Ti", "Si", "Si", "Si", "Si", "Si", "Si", "Si", "Si", "Si", "Si", "Ti", "Ti", "Ti", "Ti", "Ti", "Si", "Si", "Si", "Si", "Si", "Al", "Al", "Al", "Al", "Al", "Al", "Co", "Co", "Co", "Co", "Co", "Co", "Al", "Al", "Al", "Al", "Al", "Al", "Co", "Co", "Co", "Co", "Co", "Co", "Al", "Al", "Al", "Al", "Al", "Al", "Co", "Co", "Co", "Co", "Co", "Co", "Al", "Al", "Al", "Al", "Al", "Al", "Co", "Co", "Co", "Co", "Co", "Co"], "positions_angstrom": [[-7.048, -2.677, 5.5], [-7.048, 0.886, 5.5], [-3.527, -2.677, 5.5], [-3.527, 0.886, 5.5], [-3.527, -6.239, 5.5], [-5.286, -0.895, 5.985], [-5.286, 2.667, 5.985], [-1.765, -0.895, 5.985], [-5.286, -4.457, 5.985], [-8.808, -0.895, 5.985], [-5.285, -2.674, 7.952], [-5.285, 0.888, 7.952], [-1.764, -2.674, 7.952], [-1.764, 0.888, 7.952], [-8.806, -2.674, 7.952], [-7.046, -0.893, 7.958], [-7.046, 2.67, 7.958], [-3.524, -0.893, 7.958], [-7.046, -4.455, 7.958], [-3.524, -4.455, 7.958], [-7.044, -2.673, 9.954], [-7.044, 0.89, 9.954], [-3.522, -2.673, 9.954], [-3.522, 0.89, 9.954], [-3.522, -6.235, 9.954], [-5.282, -0.891, 10.545], [-5.282, 2.672, 10.545], [-1.761, -0.891, 10.545], [-5.282, -4.453, 10.545], [-8.804, -0.891, 10.545], [-5.276, -2.673, 12.133], [-5.28, 0.888, 12.138], [-1.76, -2.673, 12.128], [-1.757, 0.891, 12.134], [-8.8, -2.671, 12.137], [-7.043, -0.893, 12.697], [-7.046, 2.677, 12.687], [-3.521, -0.9, 12.712], [-7.03, -4.454, 12.689], [-3.511, -4.449, 12.723], [-7.012, -2.691, 14.703], [-7.058, 0.915, 14.68], [-3.52, -2.678, 14.752], [-3.539, 0.883, 14.707], [-3.491, -6.236, 14.728], [-5.302, -0.897, 14.72], [-5.269, 2.683, 14.669], [-1.762, -0.878, 14.714], [-5.263, -4.483, 14.737], [-8.778, -0.883, 14.752], [-5.321, -2.796, 16.724], [-5.34, 0.943, 16.576], [-1.718, -2.516, 16.755], [-1.747, 0.812, 16.682], [-8.706, -2.699, 16.649], [-7.002, -0.855, 17.277], [-6.953, 2.772, 17.336], [-3.778, -0.841, 17.266], [-7.065, -4.649, 17.408], [-3.31, -4.452, 17.345], [-1.844, 1.169, 19.427], [-5.343, 2.885, 19.292], [-2.947, -1.316, 19.447], [-6.563, 0.613, 19.26], [-4.249, -3.554, 19.377], [-7.742, -1.886, 19.396], [-4.089, 0.817, 19.098], [-0.707, -0.93, 19.373], [-5.378, -1.453, 19.155], [-1.858, -3.44, 19.216], [-6.541, -3.854, 19.374], [-3.067, -5.758, 19.212], [-3.617, 2.018, 21.343], [-0.096, 0.242, 21.368], [-4.786, -0.337, 21.294], [-1.264, -2.161, 21.355], [-5.961, -2.696, 21.37], [-2.44, -4.524, 21.329], [-2.447, -0.058, 21.394], [-5.965, 1.728, 21.349], [-3.618, -2.436, 21.395], [-7.125, -0.641, 21.354], [-4.786, -4.789, 21.385], [-8.316, -3.04, 21.382], [-1.854, 1.133, 23.397], [-5.375, 2.914, 23.397], [-3.028, -1.242, 23.397], [-6.549, 0.539, 23.397], [-4.201, -3.617, 23.397], [-7.723, -1.836, 23.397], [-4.201, 0.836, 23.397], [-0.68, -0.946, 23.397], [-5.375, -1.539, 23.397], [-1.854, -3.32, 23.397], [-6.549, -3.914, 23.397], [-3.028, -5.695, 23.397], [-3.614, 2.023, 25.389], [-0.093, 0.242, 25.389], [-4.788, -0.352, 25.389], [-1.267, -2.133, 25.389], [-5.962, -2.727, 25.389], [-2.441, -4.508, 25.389], [-2.441, -0.055, 25.389], [-5.962, 1.726, 25.389], [-3.614, -2.43, 25.389], [-7.136, -0.649, 25.389], [-4.788, -4.805, 25.389], [-8.31, -3.024, 25.389]]}, "notes_on_the_results": {"warnings": ["The ceramic's top, from which the height is taken, is at its highest Si, and 0.25 Å above the bare face's. Of the atoms in its outer 1 Å, 5 of 5 Si have risen by 0.11 to 0.25 Å. The rest have kept their heights within 0.1 Å."]}, "run_times": ["search of a film's placings with PET-MAD (108 atoms): 49 s on 16 vCPUs (AMD EPYC).", "r²SCAN+rVV10 relaxation of a slab, 5 runs (48 to 108 atoms): 34 to 205 s each on 16 vCPUs (AMD EPYC)."]}